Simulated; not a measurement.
{"formula": "RbBaZnF6", "space_group": "Imma", "property": "magnetic ground state among collinear orders", "method": {"name": "r²SCAN", "program": "dft", "known_error": "On insulators without a U in our tests, it told rightly whether a magnet has a net moment or is an antiferromagnet in 124 of 135, missed measured ordered moments by 0.4 μB on average, and gave an order to 9 of 22 that really have none. Its competing phases and elements may have used any of our builds. Put on one zero, their energies agreed within 0.13 meV per atom in nine of ten, but about one magnetic run in fifty ended in another state."}, "notes": ["The moments are spins alone, and a site's is that within a sphere whose radius is about 0.4 of its atom's shortest bond.", "A label such as F3 counts that element's sites, in the structure's order.", "By the formula's charges, its anions' p bands have holes, which r²SCAN tends to spread too far. A real crystal would probably trap those, on single anions or between two, and so have a wider gap."], "caution": "Some of these results are doubtful; see the notes after them.", "values": {"magnetic_order": "antiferromagnetic", "kind_of_order_is_decided_in_this_method": true, "net_moment_μB_per_formula_unit": 0.0, "site_moments_μB": {"Zn": [0.29, -0.29], "F3": [0.16, -0.16]}, "list_of_orders": [{"order": "the ground state's order (spins opposed in all of the Zn–Zn pairs at 3.94 Å and all at 6.47 Å)", "energy_meV_per_magnetic_atom": -6.1}, {"order": "spins opposed in none of the Zn–Zn pairs at 3.94 Å and all at 6.47 Å", "energy_meV_per_magnetic_atom": -5.5}, {"order": "spins opposed in all of the Zn–Zn pairs at 3.94 Å and half at 6.47 Å", "energy_meV_per_magnetic_atom": -3.2}, {"order": "spins opposed in half of the Zn–Zn pairs at 3.94 Å and half at 6.47 Å", "energy_meV_per_magnetic_atom": -3.2}, {"order": "parallel spins", "energy_meV_per_magnetic_atom": 0}]}, "structure": {"cell": {"a": 7.884, "b": 8.306, "c": 9.921}, "sites": [["Rb", "4e", 0, 0.25, 0.5833], ["Ba", "4a", 0, 0, 0], ["Zn", "4c", 0.25, 0.25, 0.25], ["F", "4e", 0, 0.25, 0.1769], ["F", "4e", 0, 0.25, 0.8555], ["F", "16j", 0.2041, 0.0907, 0.3783]], "relaxed_in": "r²SCAN", "starting_structure": "a calculated one from the Alexandria database"}, "ground_state": {"method": "r²SCAN", "program": "dft", "energy_above_hull_meV_per_atom": 36}, "notes_on_the_results": {"notes": ["By their coarse meshes of k-points, the list's energies can be several meV off.", "Spins are opposed in all of the Zn–Zn pairs at 3.94 Å. The spins form alternating (101) layers, 3.1 Å apart.", "This is the lowest state found from eight collinear starts. The list's distances and energies, per Zn, are from rougher runs with fewer k-points, on the structure relaxed from parallel spins. With the full k-points, and relaxed only where that promised a gain, this state lies 6.0 meV per Zn below parallel spins. Relaxing this order promised next to no gain, so its structure is the one to which the parallel start relaxed. The list leaves out further states, from −2.8 up."]}}